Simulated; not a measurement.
{"formula": "TeO2", "space_group": "P2_12_12_1", "property": "elastic stiffness", "method": {"name": "r²SCAN, from the stresses under strains of about 1% with the atoms relaxed, at 0 K", "program": "dft", "known_error": "In our tests of r²SCAN on semiconductors and insulators without moments, the bulk modulus was typically 6% from the measured one (167 crystals), and the shear modulus 4%, mostly too high (57)."}, "notes": ["The constants are the independent ones, in Voigt's notation, with x along a and y in the plane of a and b.", "The first three moduli are a polycrystal's, as Hill's means of Reuss's and Voigt's bounds, and they give the sound speeds and the Debye temperature. The hydrostatic bulk modulus is a single crystal's, in the limit of zero pressure. The minimum conductivity is Cahill's estimate of what vibrations alone would carry in the same solid fully disordered, at high temperature, and isn't the crystal's.", "An elastically stable crystal can still have unstable vibrations.", "The values leave out spin–orbit coupling.", "The remaining notes are on the crystal's structure and ground state.", "The gap in r²SCAN is typically 20 to 30% too narrow, by our tests.", "With spin–orbit coupling a gap in r²SCAN is usually too narrow, so it needn't be nearer the real one than the gap without."], "values": {"bulk_modulus_GPa": 27.6, "shear_modulus_GPa": 29.1, "young_modulus_GPa": 64.5, "poisson_ratio": 0.11, "elastically_stable": true, "elastic_constants_GPa": {"C11": 59.4, "C12": 6.8, "C13": 8.6, "C22": 56.1, "C23": 26.2, "C33": 51.2, "C44": 46.4, "C55": 42.2, "C66": 28.4}, "density_g_per_cm3": 5.57, "hydrostatic_bulk_modulus_GPa": 27.5, "bulk_modulus_bounds_GPa": [27.5, 27.8], "shear_modulus_bounds_GPa": [26.4, 31.7], "universal_anisotropy_index": 1.0, "bulk_over_shear_modulus": 0.95, "young_moduli_along_x_y_z_GPa": [57.8, 42.6, 38.5], "linear_compressibilities_along_x_y_z_per_TPa": [13.9, 10.7, 11.7], "longitudinal_sound_speed_km_per_s": 3.45, "transverse_sound_speed_km_per_s": 2.28, "mean_sound_speed_km_per_s": 2.5, "debye_temperature_K": 296, "minimum_lattice_thermal_conductivity_W_per_m_K": 0.71}, "measured": ["Measured on TeO2 (tetragonal): Debye temperature 232 K (single crystal, calorimetric, low-temperature limit, from 0.06-0.28 K heat capacity, relaxation calorimetry).", "Measured on TeO2 (tetragonal, P41212): Debye temperature 232 K (single crystal, from elastic constants extrapolated to 0 K, ultrasonic elastic constants).", "Measured on TeO2 (P43212): Debye temperature 231.9 K (single crystal, 303 K, from elastic constants, resonant ultrasound elastic constants).", "Measured on TeO2 (P41212): Poisson's ratio 0.33.", "Measured on TeO2 (tetragonal, P41212): Poisson's ratio 0.314 (298 K, Hill average from single-crystal constants, ultrasonic pulse).", "Measured on TeO2 (P41212): Young's modulus 45 GPa.", "Measured on TeO2 (amorphous): Young's modulus 50.7 GPa (298 K, ultrasonic).", "Measured on TeO2 (paratellurite, P41212): bulk modulus 43.7 GPa (298 K, adiabatic).", "Measured on TeO2 (tetragonal, P41212): bulk modulus 47.35 GPa (298 K, adiabatic, Hill average from single-crystal constants, ultrasonic pulse).", "Measured on TeO2 (tetragonal, P41212): bulk modulus 44.45 GPa (293 K, isothermal, Hill average from single-crystal constants, ultrasonic pulse).", "Measured on TeO2 (α (paratellurite), P41212): density 6 g/cm³ (single crystal).", "Measured on TeO2 (P41212): density 5.9 g/cm³.", "Measured on TeO2 (paratellurite, P41212): density 5.9 g/cm³ (single crystal, 293 K).", "Measured on TeO2 (tetragonal, P41212): longitudinal speed of sound 3.472 km/s (293 K, Hill average from single-crystal constants, ultrasonic pulse).", "Measured on TeO2 (tetragonal, P41212): longitudinal speed of sound 3.512 km/s (298 K, Hill average from single-crystal constants, ultrasonic pulse).", "Measured on TeO2 (P43212): mean speed of sound 1.907 km/s (single crystal, 303 K).", "Measured on TeO2 (tetragonal, P41212): shear modulus 20.42 GPa (293 K, Hill average from single-crystal constants, ultrasonic pulse).", "Measured on TeO2 (P41212): transverse speed of sound 0.617 km/s (slow shear mode).", "Measured on TeO2 (P41212): transverse speed of sound 0.617 km/s (slow shear wave)."], "structure": {"cell": {"a": 4.433, "b": 4.884, "c": 8.785}, "sites": [["Te", "4a", 0.1186, 0.0322, 0.3975], ["O", "4a", 0.1709, 0.2465, 0.2246], ["O", "4a", 0.2253, 0.3572, 0.5397]], "relaxed_in": "r²SCAN", "starting_structure": "a measured one from the Crystallography Open Database"}, "ground_state": {"method": "r²SCAN", "program": "dft", "energy_above_hull_meV_per_atom": 0, "magnetic_order": "none"}, "run_times": {"this_property": ["r²SCAN relaxation in a fixed cell for the elastic constants, 6 runs (12 atoms, 100 k-points): from 15 s (5 steps) to 41 s (7 steps) on 16 vCPUs (AMD EPYC), summing to 2.6 min.", "r²SCAN relaxation in a fixed cell for the elastic constants (12 atoms, 100 k-points, 4 steps): 49 s on 4 vCPUs (Intel Xeon).", "Together these used 44 vCPU-minutes."]}}